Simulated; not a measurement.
{"material": "YScO₃/BiGa₀.₅Y₀.₅O₃ on YScO₃(001)", "family": "junctions of perovskite oxides", "design": {"substrate": "YScO3", "face": "001", "first": "YScO3", "second": "BiGa0.5Y0.5O3"}, "junction": "YScO₃/BiGa₀.₅Y₀.₅O₃ on YScO₃(001)", "structure": "perovskite", "substrate": "YScO₃", "face": "(001)", "method": {"program": "dft", "version": "0.2.0 for most permittivities and relaxations of superlattices", "settings": "PAW at 520 eV. Each layer is relaxed in r²SCAN as a strained bulk crystal. Its band edges are those of a dielectric-dependent hybrid, which is PBE0 with its share of exact exchange set once to the inverse of the layer's electronic permittivity in r²SCAN. r²SCAN adds the shifts from a finer k-mesh and from spin–orbit coupling. The potentials at the atoms of an r²SCAN superlattice line up the two layers, whose middles are held while the interfaces relax, and the barriers are the mean of its two interfaces'."}, "check_against_measurements": {"summary": "The barrier for holes was compared with five measured junctions (Schafranek et al., 2011; Treske et al., 2015; Baniecki et al., 2017; Kim et al., 2019; Hoffmann et al., 2026), which are too few for a verdict. Two of the five are photoemission values that their authors think 0.3 and 0.4 eV too small, and two more junctions were left out since laboratories disagree. Its mean error was 0.58 eV in a value, more than the measured values' mean size of 0.34 eV, and 0.43 eV in a change between two junctions, which beats predicting no change (0.73 eV) only through one of the five. Two barriers calculated as 1.1 eV were measured as 0.16 and 0.30 eV, and one calculated as −0.54 eV as 0.15 eV. HSE06, which hadn't been chosen beforehand, did better on the same five, with 0.37 eV in a value and 0.16 eV in a change. The barrier for electrons did worse than predicting no change, with a mean error of 1.2 eV on six junctions, whose values were derived from valence offsets and gaps, or from tunnelling fits that their authors call underestimates (Kim et al., 2017 and 2019; Cho et al., 2021). Alloys and the gaps are unchecked.", "properties": {"barrier for holes": {"bar": "missed, with too few cases, an error in a change of 0.43 eV, against a bar of 0.35 and 0.73 for predicting no change, and an error in a value of 0.58 eV, against a bar of 0.17", "least_change_taken_as_resolved": "0.75 eV"}}, "failed": {"barrier for electrons": "an error in a change of 0.83 eV, against a bar of 0.13 and 0.27 for predicting no change"}}, "warnings": "An alloy is one small ordered cell, the interfaces are undoped, and the atoms don't vibrate. Whether a layer could be grown, or would relax its strain, separate or take another structure, is untested. Each bulk layer keeps a centre of inversion, so a ferroelectric is calculated unpolarised. The superlattice's free planes can polarise. In five junctions with a titanate, barring their moves in the plane changed the r²SCAN line-up by up to 0.05 eV. Relaxed in the DFT code's r²SCAN, eleven alloys' lattice constants lay from 0.1% below to 0.8% above the interpolated ones, so an alloy's strains can be out by that much. Two B cations in equal amounts are in rock-salt order, whose gap may be far from a random alloy's. The layers share an AO plane at one interface and a BO₂ plane at the other, and the barriers are the mean of the two. Those planes leave no charge even where the cations' valences differ, so any electron gas is left out.", "definitions": "The barrier for electrons is the second layer's conduction edge less the first's, and that for holes is the first's valence edge less the second's. Of the four methods, the last is the result, and the only one that the check against measurements speaks of. The substrate only sets the lattice in the plane. Strain is positive under tension, against a lattice that in an alloy is interpolated linearly between calculated ones.", "barriers_from_the_first_layer_into_the_second_eV": {"r²SCAN": {"electrons": -0.988, "holes": -0.522}, "HSE06": {"electrons": -1.404, "holes": -0.725}, "dielectric-dependent hybrid": {"electrons": -1.544, "holes": -0.989}, "that hybrid with spin–orbit coupling": {"electrons": -2.197, "holes": -0.959}}, "calculated_alignment": "straddling (type I)", "layers": [{"material": "YScO₃", "is_an_ordered_model_of_an_alloy": false, "strains_along_the_cell_vectors_in_the_plane_percent": [0.0, 0.0], "principal_strains_in_the_plane_percent": [0.0, 0.0], "strain_along_the_growth_percent": 0.3, "mean_bonds_A": {"Sc–O": 2.1}, "mean_B_O_B_angles_degrees": {"in the plane": 141.5, "across the plane": 136.8}, "electronic_permittivity_r2scan": 4.35, "share_of_exact_exchange": 0.23, "orbitals_of_the_edges_r2scan": {"valence": {"O 2p": 0.987, "Y 4d": 0.008}, "conduction": {"O 2p": 0.058, "Sc 3d": 0.831, "Y 4d": 0.11}}, "gap_eV": {"r²SCAN": 4.918, "HSE06": 6.171, "dielectric-dependent hybrid": 6.722, "that hybrid with spin–orbit coupling": 6.718}, "structure_before_relaxing_A": {"symbols": ["O", "O", "O", "O", "O", "O", "O", "O", "O", "O", "O", "O", "Sc", "Sc", "Sc", "Sc", "Y", "Y", "Y", "Y"], "cell": [[5.574, 0.0, 0.0], [0.0, 5.574, 0.0], [0.0, 0.0, 7.883]], "positions": [[1.25415, 1.53285, -0.197071], [4.04115, 1.25415, 0.197071], [1.53285, 4.31985, -0.197071], [4.31985, 4.04115, 0.197071], [0.278706, 0.0, 1.97075], [2.508294, 2.787, 1.97075], [1.25415, 1.53285, 4.138571], [4.04115, 1.25415, 3.744429], [1.53285, 4.31985, 4.138571], [4.31985, 4.04115, 3.744429], [-0.278706, 0.0, 5.91225], [3.065706, 2.787, 5.91225], [0.0, 0.0, 0.0], [2.787, 2.787, 0.0], [0.0, 0.0, 3.9415], [2.787, 2.787, 3.9415], [2.787, 0.0, 1.97075], [0.0, 2.787, 1.97075], [2.787, 0.0, 5.91225], [0.0, 2.787, 5.91225]]}, "structure_after_relaxing_A": {"symbols": ["O", "O", "O", "O", "O", "O", "O", "O", "O", "O", "O", "O", "Sc", "Sc", "Sc", "Sc", "Y", "Y", "Y", "Y"], "cell": [[5.574, 0.0, 0.0], [0.0, 5.574, 0.0], [0.0, 0.0, 7.906434]], "positions": [[1.086881, 1.703846, 7.373355], [3.873881, 1.083154, 0.53308], [1.700119, 4.490846, 7.373355], [4.487119, 3.870154, 0.53308], [0.717522, 0.310074, 1.976609], [2.069478, 3.097074, 1.976609], [1.086881, 1.703846, 4.486297], [3.873881, 1.083154, 3.420137], [1.700119, 4.490846, 4.486297], [4.487119, 3.870154, 3.420137], [4.856478, -0.310074, 5.929826], [3.504522, 2.476926, 5.929826], [0.0, 0.0, 0.0], [2.787, 2.787, 0.0], [-0.0, 0.0, 3.953217], [2.787, 2.787, 3.953217], [2.878202, -0.311174, 1.976609], [-0.091202, 2.475826, 1.976609], [2.695798, 0.311174, 5.929826], [0.091202, 3.098174, 5.929826]]}}, {"material": "BiGa₀.₅Y₀.₅O₃", "is_an_ordered_model_of_an_alloy": true, "strains_along_the_cell_vectors_in_the_plane_percent": [-2.69, -2.69], "principal_strains_in_the_plane_percent": [-2.69, -2.69], "strain_along_the_growth_percent": 2.87, "mean_bonds_A": {"Ga–O": 2.002, "Y–O": 2.236}, "mean_B_O_B_angles_degrees": {"in the plane": 141.7, "across the plane": 144.8}, "electronic_permittivity_r2scan": 5.84, "share_of_exact_exchange": 0.171, "orbitals_of_the_edges_r2scan": {"valence": {"O 2s": 0.005, "O 2p": 0.789, "Y 4d": 0.008, "Bi 6s": 0.177, "Bi 6p": 0.009}, "conduction": {"O 2s": 0.148, "O 2p": 0.177, "Y 5s": 0.021, "Y 4d": 0.091, "Bi 6p": 0.555}}, "gap_eV": {"r²SCAN": 3.408, "HSE06": 4.043, "dielectric-dependent hybrid": 4.189, "that hybrid with spin–orbit coupling": 3.563}, "structure_before_relaxing_A": {"symbols": ["O", "O", "O", "O", "O", "O", "O", "O", "O", "O", "O", "O", "Ga", "Y", "Y", "Ga", "Bi", "Bi", "Bi", "Bi"], "cell": [[5.574, 0.0, 0.0], [0.0, 5.574, 0.0], [0.0, 0.0, 8.234557]], "positions": [[1.25415, 1.53285, -0.205854], [4.04115, 1.25415, 0.205854], [1.53285, 4.31985, -0.205854], [4.31985, 4.04115, 0.205854], [0.278713, 0.0, 2.058639], [2.508287, 2.787, 2.058639], [1.25415, 1.53285, 4.323133], [4.04115, 1.25415, 3.911425], [1.53285, 4.31985, 4.323133], [4.31985, 4.04115, 3.911425], [-0.278713, 0.0, 6.175918], [3.065713, 2.787, 6.175918], [0.0, 0.0, 0.0], [2.787, 2.787, 0.0], [0.0, 0.0, 4.117279], [2.787, 2.787, 4.117279], [2.787, 0.0, 2.058639], [0.0, 2.787, 2.058639], [2.787, 0.0, 6.175918], [0.0, 2.787, 6.175918]]}, "structure_after_relaxing_A": {"symbols": ["O", "O", "O", "O", "O", "O", "O", "O", "O", "O", "O", "O", "Ga", "Y", "Y", "Ga", "Bi", "Bi", "Bi", "Bi"], "cell": [[5.574, 0.0, 0.0], [0.0, 5.574, 0.0], [0.068257, 0.0, 8.33329]], "positions": [[0.969625, 1.670661, 7.925662], [3.968249, 1.005588, 0.53436], [1.674008, 4.568412, 7.79893], [4.672631, 3.903339, 0.407627], [0.65849, 0.1504, 1.983051], [2.162638, 2.9374, 2.183594], [1.215377, 1.781412, 4.701004], [3.722497, 1.116339, 3.759017], [1.91976, 4.457661, 4.574272], [4.426879, 3.792588, 3.632285], [4.983766, -0.1504, 6.350238], [3.479618, 2.6366, 6.149696], [0.0, 0.0, 0.0], [2.787, 2.787, -0.0], [0.034128, 0.0, 4.166645], [2.821128, 2.787, 4.166645], [2.865897, -0.218444, 2.155024], [-0.044769, 2.568556, 2.011621], [2.77636, 0.218444, 6.178266], [0.113025, 3.005444, 6.321669]]}}], "superlattice": {"thicknesses_A": {"BiGa₀.₅Y₀.₅O₃": 22.9, "YScO₃": 25.7}, "atoms_held": [1, 3, 6, 8, 11, 14, 17, 20, 23, 26, 29, 31, 34, 36, 39, 42, 45, 48, 51, 53, 56, 59, 63, 66, 70, 73, 76, 79, 82, 85, 89, 92, 95, 98, 102, 105, 108, 111, 115, 118], "structure_before_relaxing_A": {"symbols": ["O", "O", "O", "O", "O", "O", "O", "O", "O", "O", "O", "O", "O", "O", "O", "O", "O", "O", "O", "O", "O", "O", "O", "O", "O", "O", "O", "O", "O", "O", "O", "O", "O", "Ga", "Ga", "Ga", "Y", "Y", "Y", "Y", "Y", "Ga", "Ga", "Ga", "Bi", "Bi", "Bi", "Bi", "Bi", "Bi", "Bi", "Bi", "Bi", "Bi", "Bi", "O", "O", "O", "O", "O", "O", "O", "O", "O", "O", "O", "O", "O", "O", "O", "O", "O", "O", "O", "O", "O", "O", "O", "O", "O", "O", "O", "O", "O", "O", "O", "O", "O", "O", "O", "O", "O", "O", "O", "Sc", "Sc", "Sc", "Sc", "Sc", "Sc", "Sc", "Sc", "Sc", "Sc", "Sc", "Sc", "Sc", "Y", "Y", "Y", "Y", "Y", "Y", "Y", "Y", "Y", "Y", "Y", "Y", "Y"], "cell": [[5.574, 0.0, 0.0], [0.0, 5.574, 0.0], [0.187707, 0.0, 48.612458]], "positions": [[1.089075, 1.670661, 48.20483], [0.969625, 1.670661, 7.925662], [1.037882, 1.670661, 16.258952], [4.036506, 1.005588, 8.86765], [4.104763, 1.005588, 17.20094], [1.793458, 4.568412, 48.078098], [1.674008, 4.568412, 7.79893], [1.742265, 4.568412, 16.13222], [4.740888, 3.903339, 8.740917], [4.809145, 3.903339, 17.074207], [0.65849, 0.1504, 1.983051], [0.726747, 0.1504, 10.316341], [0.795004, 0.1504, 18.649631], [2.162638, 2.9374, 2.183594], [2.230895, 2.9374, 10.516884], [2.299152, 2.9374, 18.850174], [1.215377, 1.781412, 4.701004], [1.283634, 1.781412, 13.034294], [1.351891, 1.781412, 21.367584], [3.722497, 1.116339, 3.759017], [3.790754, 1.116339, 12.092307], [3.859011, 1.116339, 20.425597], [1.91976, 4.457661, 4.574272], [1.988017, 4.457661, 12.907562], [2.056274, 4.457661, 21.240852], [4.426879, 3.792588, 3.632285], [4.495136, 3.792588, 11.965575], [4.563393, 3.792588, 20.298865], [4.983766, 5.4236, 6.350238], [5.052023, 5.4236, 14.683528], [3.479618, 2.6366, 6.149696], [3.547875, 2.6366, 14.482986], [3.616132, 2.6366, 22.816276], [0.0, -0.0, 0.0], [0.068257, -0.0, 8.33329], [0.136514, -0.0, 16.66658], [2.855257, 2.787, 8.33329], [2.923514, 2.787, 16.66658], [0.034128, -0.0, 4.166645], [0.102385, -0.0, 12.499935], [0.170642, -0.0, 20.833225], [2.821128, 2.787, 4.166645], [2.889385, 2.787, 12.499935], [2.957642, 2.787, 20.833225], [2.865897, 5.355556, 2.155024], [2.934154, 5.355556, 10.488314], [3.002411, 5.355556, 18.821604], [5.529231, 2.568556, 2.011621], [5.597488, 2.568556, 10.344911], [0.091745, 2.568556, 18.678201], [2.77636, 0.218444, 6.178266], [2.844617, 0.218444, 14.511556], [0.113025, 3.005444, 6.321669], [0.181282, 3.005444, 14.654959], [0.249539, 3.005444, 22.988249], [1.274588, 1.703846, 24.360077], [1.274588, 1.703846, 32.266511], [1.274588, 1.703846, 40.172945], [4.061588, 1.083154, 25.426236], [4.061588, 1.083154, 33.33267], [4.061588, 1.083154, 41.239104], [3.873881, 1.083154, 0.53308], [1.887826, 4.490846, 24.360077], [1.887826, 4.490846, 32.266511], [1.887826, 4.490846, 40.172945], [4.674826, 3.870154, 25.426236], [4.674826, 3.870154, 33.33267], [4.674826, 3.870154, 41.239104], [4.487119, 3.870154, 0.53308], [0.905229, 0.310074, 26.869765], [0.905229, 0.310074, 34.776199], [0.905229, 0.310074, 42.682633], [2.257185, 3.097074, 26.869765], [2.257185, 3.097074, 34.776199], [2.257185, 3.097074, 42.682633], [1.274588, 1.703846, 29.379453], [1.274588, 1.703846, 37.285887], [1.274588, 1.703846, 45.192321], [4.061588, 1.083154, 28.313293], [4.061588, 1.083154, 36.219727], [4.061588, 1.083154, 44.126161], [1.887826, 4.490846, 29.379453], [1.887826, 4.490846, 37.285887], [1.887826, 4.490846, 45.192321], [4.674826, 3.870154, 28.313293], [4.674826, 3.870154, 36.219727], [4.674826, 3.870154, 44.126161], [5.044185, 5.263926, 22.916548], [5.044185, 5.263926, 30.822982], [5.044185, 5.263926, 38.729416], [5.044185, 5.263926, 46.63585], [3.692229, 2.476926, 30.822982], [3.692229, 2.476926, 38.729416], [3.692229, 2.476926, 46.63585], [0.187707, -0.0, 24.893156], [0.187707, -0.0, 32.79959], [0.187707, -0.0, 40.706024], [2.974707, 2.787, 24.893156], [2.974707, 2.787, 32.79959], [2.974707, 2.787, 40.706024], [2.787, 2.787, -0.0], [0.187707, -0.0, 28.846373], [0.187707, -0.0, 36.752807], [0.187707, -0.0, 44.659241], [2.974707, 2.787, 28.846373], [2.974707, 2.787, 36.752807], [2.974707, 2.787, 44.659241], [3.065909, 5.262826, 26.869765], [3.065909, 5.262826, 34.776199], [3.065909, 5.262826, 42.682633], [5.670505, 2.475826, 26.869765], [5.670505, 2.475826, 34.776199], [5.670505, 2.475826, 42.682633], [2.883505, 0.311174, 22.916548], [2.883505, 0.311174, 30.822982], [2.883505, 0.311174, 38.729416], [2.883505, 0.311174, 46.63585], [0.278909, 3.098174, 30.822982], [0.278909, 3.098174, 38.729416], [0.278909, 3.098174, 46.63585]]}, "structure_after_relaxing_A": {"symbols": ["O", "O", "O", "O", "O", "O", "O", "O", "O", "O", "O", "O", "O", "O", "O", "O", "O", "O", "O", "O", "O", "O", "O", "O", "O", "O", "O", "O", "O", "O", "O", "O", "O", "Ga", "Ga", "Ga", "Y", "Y", "Y", "Y", "Y", "Ga", "Ga", "Ga", "Bi", "Bi", "Bi", "Bi", "Bi", "Bi", "Bi", "Bi", "Bi", "Bi", "Bi", "O", "O", "O", "O", "O", "O", "O", "O", "O", "O", "O", "O", "O", "O", "O", "O", "O", "O", "O", "O", "O", "O", "O", "O", "O", "O", "O", "O", "O", "O", "O", "O", "O", "O", "O", "O", "O", "O", "O", "Sc", "Sc", "Sc", "Sc", "Sc", "Sc", "Sc", "Sc", "Sc", "Sc", "Sc", "Sc", "Sc", "Y", "Y", "Y", "Y", "Y", "Y", "Y", "Y", "Y", "Y", "Y", "Y", "Y"], "cell": [[5.574, 0.0, 0.0], [0.0, 5.574, 0.0], [0.187707, 0.0, 48.612458]], "positions": [[1.283611, 1.599718, 48.160728], [0.969625, 1.670661, 7.925662], [1.034307, 1.666733, 16.264274], [4.036506, 1.005588, 8.86765], [4.099229, 0.993804, 17.20547], [1.812958, 4.434196, 48.13315], [1.674008, 4.568412, 7.79893], [1.739206, 4.558371, 16.120168], [4.740888, 3.903339, 8.740917], [4.813871, 3.890489, 17.063454], [0.593694, 0.084234, 1.926744], [0.726747, 0.1504, 10.316341], [0.803806, 0.142614, 18.635484], [2.185596, 2.93745, 2.087962], [2.230895, 2.9374, 10.516884], [2.2962, 2.910117, 18.860479], [1.206955, 1.777778, 4.655688], [1.283634, 1.781412, 13.034294], [1.407168, 1.704313, 21.427272], [3.705625, 1.105012, 3.71979], [3.790754, 1.116339, 12.092307], [3.850301, 1.089043, 20.437998], [1.90406, 4.437275, 4.537838], [1.988017, 4.457661, 12.907562], [2.063543, 4.443789, 21.290863], [4.425035, 3.778544, 3.580871], [4.495136, 3.792588, 11.965575], [4.588987, 3.736635, 20.312504], [4.974773, 5.409397, 6.322803], [5.052023, 5.4236, 14.683528], [3.480673, 2.62659, 6.132856], [3.547875, 2.6366, 14.482986], [3.635319, 2.512089, 22.840399], [3e-05, 0.000447, -0.018165], [0.068257, 0.0, 8.33329], [0.135258, -0.010642, 16.658075], [2.855257, 2.787, 8.33329], [2.921831, 2.785252, 16.671592], [0.014371, 0.002147, 4.127311], [0.102385, 0.0, 12.499935], [0.175892, -0.045466, 20.82609], [2.822642, 2.775699, 4.128437], [2.889385, 2.787, 12.499935], [2.965309, 2.79093, 20.848414], [2.830252, 5.338582, 2.063011], [2.934154, 5.355556, 10.488314], [3.000311, 5.356174, 18.84121], [5.528924, 2.597155, 1.975664], [5.597488, 2.568556, 10.344911], [0.092395, 2.539067, 18.653024], [2.768866, 0.21034, 6.141582], [2.844617, 0.218444, 14.511556], [0.114783, 3.003095, 6.306294], [0.181282, 3.005444, 14.654959], [0.269475, 2.952952, 22.892485], [1.313029, 1.708863, 24.374417], [1.274588, 1.703846, 32.266511], [1.280179, 1.702672, 40.176468], [4.140473, 1.154105, 25.443606], [4.061588, 1.083154, 33.33267], [4.07152, 1.102209, 41.275623], [3.891392, 0.999073, 0.419526], [2.034853, 4.605046, 24.436312], [1.887826, 4.490846, 32.266511], [1.879925, 4.490159, 40.177897], [4.695033, 3.901233, 25.456599], [4.674826, 3.870154, 33.33267], [4.65991, 3.890925, 41.282507], [4.603683, 3.833742, 0.383389], [0.924467, 0.317874, 26.875918], [0.905229, 0.310074, 34.776199], [0.911596, 0.324262, 42.719595], [2.268954, 3.105511, 26.85823], [2.257185, 3.097074, 34.776199], [2.24656, 3.10763, 42.715587], [1.271482, 1.712581, 29.370043], [1.274588, 1.703846, 37.285887], [1.263292, 1.720552, 45.260287], [4.067054, 1.091258, 28.310131], [4.061588, 1.083154, 36.219727], [4.071032, 1.101511, 44.16832], [1.881927, 4.489262, 29.390123], [1.887826, 4.490846, 37.285887], [1.898372, 4.509158, 45.244374], [4.67687, 3.87665, 28.319959], [4.674826, 3.870154, 36.219727], [4.665719, 3.890018, 44.187181], [5.068425, 5.457117, 22.931926], [5.043613, 5.267719, 30.824467], [5.044185, 5.263926, 38.729416], [5.08427, 5.298317, 46.720753], [3.691228, 2.478793, 30.821634], [3.692229, 2.476926, 38.729416], [3.651699, 2.492888, 46.685647], [0.223317, -0.027726, 24.903611], [0.187707, 0.0, 32.79959], [0.191556, 0.008135, 40.727458], [3.008475, 2.825933, 24.902932], [2.974707, 2.787, 32.79959], [2.967881, 2.79381, 40.726168], [2.788357, 2.777632, 0.022367], [0.190618, 0.000125, 28.849708], [0.187707, 0.0, 36.752807], [0.204257, 0.01385, 44.707537], [2.9767, 2.798357, 28.843453], [2.974707, 2.787, 36.752807], [2.952347, 2.79149, 44.699006], [3.080881, 5.288008, 26.834457], [3.065909, 5.262826, 34.776199], [3.08026, 5.272486, 42.724601], [5.672907, 2.467324, 26.893084], [5.670505, 2.475826, 34.776199], [5.649684, 2.487652, 42.728668], [2.91274, 0.32664, 22.838407], [2.884583, 0.313554, 30.822578], [2.883505, 0.311174, 38.729416], [2.88634, 0.297651, 46.721054], [0.280051, 3.100729, 30.822606], [0.278909, 3.098174, 38.729416], [0.25731, 3.105947, 46.732814]]}}, "run_times": ["r²SCAN relaxation of a strained layer in the DFT code, 4 runs (20 atoms): 25 to 146 s each on 16 vCPUs (AMD EPYC, Intel Xeon).", "r²SCAN bands and permittivity of a strained layer in the DFT code, 2 runs (20 atoms): 98 to 109 s each on 16 vCPUs (AMD EPYC).", "r²SCAN, HSE06, dielectric-dependent hybrid and spin–orbit levels of a strained layer in the DFT code, 2 runs (20 atoms): 208 to 239 s each on 16 vCPUs (AMD EPYC, Intel Xeon).", "r²SCAN relaxation of the superlattice (120 atoms): 564 s on 16 vCPUs (Intel Xeon)."]}